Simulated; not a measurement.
{"formula": "NiCoS4", "space_group": "P2_1/c", "property": "orbital make-up of the electronic states", "method": {"name": "r²SCAN, with Löwdin's projections of the states", "program": "our DFT code", "known_error": "In our tests on 61 crystals, our DFT code and VASP agreed within 0.05 eV on a centre and 1 point on a share nine times in ten, but another choice of orbitals often changes a share by 10 to 60% of itself, and typically moves a centre by 0.1 eV, or by 0.3 for an early metal's d and 0.7 for a metal's p."}, "notes": ["Our DFT code projects the states on free atoms' orbitals, made orthogonal by Löwdin's method, and our own script averages over energy, so counts and shares are approximate.", "A shell's centre is the mean energy of the middle 80% of its filled states, over all its element's atoms, and its marks are the means around their 10% and 90% points. Its count includes its share of the bonds, so a formally empty shell has one too.", "Energies are from the Fermi level, and states are counted down to −12 eV, or −17 for S 3p. A shell may have gaps between its marks, so its centre is a mean and needn't be a level. Weight in a distant band can pull a mark far out, and the centre too.", "Densities of states are of both spins, and are converged to about 5%, except beside narrow peaks and in dips. Those at the Fermi level are averaged over about 0.1 eV, so beside a steep edge they take in its tail.", "The rest of the states lies in shells that aren't named, such as most elements' outer s, or in no orbital, as between the atoms. Most metals' empty p shells aren't projected on, so their neighbours' counts and shares take in part of that weight.", "The remaining notes are on the crystal's structure and ground state.", "Without a U, r²SCAN can turn an insulating sulfide or selenide with moments into a metal, as r²SCAN did GaV₄S₈ in our tests, though most such metals had no gap in HSE06 either.", "r²SCAN can give a metal moments that are too large, or that the real one lacks, and can choose the wrong order."], "structure": {"cell": {"a": 5.561, "b": 5.623, "c": 5.642, "beta": 90.38}, "sites": [["Ni", "2a", 0, 0, 0], ["Co", "2d", 0.5, 0, 0.5], ["S", "4e", 0.1148, 0.103, 0.3972], ["S", "4e", 0.3987, 0.6109, 0.3907]], "relaxed_in": "r²SCAN", "starting_structure": "a calculated one from the Materials Project"}, "values": {"filled_shells": {"Ni 3d": {"electrons_per_atom": 8.5, "centre_eV": -3.08, "lower_mark_eV": -5.2, "upper_mark_eV": -1.8}, "Co 3d": {"electrons_per_atom": 7.7, "centre_eV": -2.12, "lower_mark_eV": -4.7, "upper_mark_eV": -0.9}, "S 3p": {"electrons_per_atom": 4.4, "centre_eV": -5.1, "lower_mark_eV": -8.5, "upper_mark_eV": -2.0}}, "states_at_the_fermi_level_per_eV_per_atom": 0.16, "mean_states_per_eV_per_atom_in_ranges_from_the_fermi_level": {"−1.5 to 0 eV": 0.5, "−0.3 to 0 eV": 0.17, "0 to 0.3 eV": 0.21, "0 to 1.5 eV": 0.36}, "shares_at_the_fermi_level_percent": {"S 3p": 45, "Co 3d": 43, "Ni 3d": 6, "the rest": 7}, "states_at_the_fermi_level_per_eV_per_atom_of_its_element": {"Ni 3d": 0.058, "Co 3d": 0.42, "S 3p": 0.11}}, "ground_state": {"method": "r²SCAN", "program": "our DFT code", "energy_above_hull_meV_per_atom": 7, "magnetic_order": "ferrimagnetic"}, "notes_on_the_results": {"notes": ["Within 1.5 eV of the Fermi level the density of states, per eV and atom and averaged over about 0.1 eV, is highest (1.22) at −1.40 eV. It stays above half of that from −1.63 to −1.18 eV, which reaches beyond those 1.5 eV. Within 1.5 eV of the Fermi level it is lowest (0.16) at −0.10 eV."]}, "run_times": {"this_property": ["Our DFT code, r²SCAN single point with density of states (12 atoms, 7×7×7 k-mesh, 12×12×12 k-mesh for the density of states, spin-polarised): 2.5 min on 16 vCPUs (AMD EPYC)."]}}